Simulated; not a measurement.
{"formula": "Y2RuGe", "space_group": "P2_1/m", "property": "Bader charges", "method": {"name": "r²SCAN, with Bader's analysis of the density", "program": "our DFT code", "known_error": "In our tests on over 100 crystals, our DFT code's and VASP's mean charges of an element differed by 0.01 e in the median, and by about 0.3 e at most, in perchlorates, where our DFT code's match a calculation with all the electrons."}, "notes": ["A Bader charge is not an oxidation state: in a salt it's usually smaller, and in an alloy it also counts how the atoms share the space.", "Our own script averages the atoms' charges, and gives any maximum of the density on a bond between two like atoms of a non-metal or metalloid to those atoms.", "Electrons between the atoms, as in an electride, count as an atom's unless the density has a maximum there."], "values": {"mean_charges_e": {"Y": 1.54, "Ru": -1.78, "Ge": -1.3}, "mean_basin_volumes_Å3": {"Y": 16.8, "Ru": 28.4, "Ge": 27.1}}, "structure": {"cell": {"a": 6.019, "b": 3.68, "c": 8.454, "beta": 108.06}, "sites": [["Y", "2e", 0.2001, 0.25, 0.4175], ["Y", "2e", 0.7272, 0.25, 0.9439], ["Ru", "2e", 0.1183, 0.25, 0.7838], ["Ge", "2e", 0.6352, 0.25, 0.2838]], "relaxed_in": "r²SCAN", "starting_structure": "a calculated one from the Alexandria database"}, "ground_state": {"method": "r²SCAN", "program": "our DFT code", "energy_above_hull_meV_per_atom": 70, "magnetic_order": "none"}, "run_times": {"this_property": ["Our DFT code, r²SCAN single point with Bader charges (8 atoms, 486 k-points): 10 s on 16 vCPUs (AMD EPYC)."]}}